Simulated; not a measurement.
{"formula": "V3Pt", "space_group": "Pm-3n", "property": "electric field gradients and quadrupole couplings", "method": {"name": "r²SCAN", "program": "dft", "known_error": "In our tests on 74 crystals, none a known magnet or with a U, 83 quadrupole couplings lay typically 10% from the measured ones, but small ones can be far off, and in four salts with nearly degenerate d orbitals Fe's Mössbauer splittings were mostly 1.6 to 3 times too large."}, "notes": ["The gradients are for atoms at rest. Vzz is the tensor's principal value of largest size. A coupling is the size of eQVzz/h, for the isotope's tabulated quadrupole moment Q (Stone, IAEA, INDC(NDS)-0833, 2021).", "Spin–orbit coupling is left out, which can move the gradients at and beside Pt. In our tests it moved some heavy elements' by next to nothing, and Bi's in Bi₂Se₃ by over half.", "The remaining notes are on the crystal's structure and ground state.", "r²SCAN can give a metal moments that are too large, or that the real one lacks, and can choose the wrong order."], "structure": {"cell": {"a": 4.794}, "sites": [["V", "6c", 0.25, 0, 0.5], ["Pt", "2a", 0, 0, 0]], "relaxed_in": "r²SCAN", "starting_structure": "a measured one from the Crystallography Open Database"}, "values": {"sites": {"V": {"Vzz_1e21_V_per_m2": 0.48, "asymmetry": 0.17, "isotope": "51V", "quadrupole_coupling_size_MHz": 0.598, "highest_NQR_line_MHz": 0.128}, "Pt": {"Vzz_1e21_V_per_m2": null}}}, "ground_state": {"method": "r²SCAN", "program": "dft", "energy_above_hull_meV_per_atom": 0, "magnetic_order": "antiferromagnetic"}, "notes_on_the_results": {"notes": ["In 10²¹ V/m², Vzz comes out as +0.53 (asymmetry 0.25) at Pt. That isn't given as a value, since it's what is left of large parts that cancel, on which our codes have disagreed.", "By Löwdin's projections, V's d orbitals hold 3.98 electrons, and dxy + dx²−y² − (dxz + dyz)/2 − dz² is −0.33, with z along the axis of Vzz. These counts move charge from anions to cations, so they compare only between sites with like neighbours, and to about 0.03 electron. A positive imbalance makes Vzz more positive, but uneven p orbitals, which aren't counted, often outweigh it.", "The gradients are those of the magnetic state, whose order, uneven filling of the orbitals or slight distortion can give a site a gradient or an asymmetry that the structure's symmetry forbids. Where it makes a site's atoms differ, the largest is given. Vzz runs from +0.14 to +0.48 at V. An NQR line leaves out the hyperfine field of that order, which would split it."]}, "run_times": {"this_property": ["r²SCAN single point with electric field gradients, 2 runs (8 atoms, spin-polarised): 87 s (1,764 k-points) and 91 s (3,564 k-points) on 16 vCPUs (AMD EPYC).", "r²SCAN single point (8 atoms, 864 k-points, spin-polarised): 30 s on 16 vCPUs (AMD EPYC).", "Together these used 55 vCPU-minutes."]}}